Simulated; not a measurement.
{"material": "amorphous SiO₂/largely crystalline HfO₂ with an oxide layer of 50% Be and 50% In", "family": "dipole layers between amorphous silica and largely crystalline hafnia", "design": {"dopant": "Be", "codopant": "In", "share": 50}, "added_cations_1e14_per_cm2": {"Be": 3.63, "In": 3.63}, "method": "Learned potentials made this structure. NEP89 quenched the two films, and PET-MAD relaxed them, and then, with every mass set to 25 u, melted the middle of the stack at 5000 K, held it at 3200 K for 4.5 ps, cooled it to 1400 K in 9 ps and then to 100 K, and relaxed it. r²SCAN at 500 eV (PAW, Γ point, dipole correction) then relaxed it for up to 12 steps, towards 0.12 eV/Å. Atoms tagged 0 stayed where the potentials put them, and those tagged 2 moved as one body. The undoped stacks' and crystalline oxides' values were calculated beforehand in the DFT code, with the same PAW files. A threshold shift is the vacuum step of a blank, which is the same stack with a layer of HfO₂, less this stack's.", "check_against_measurements": "This method missed its check: for six elements, differences between mean shifts were 0.32 V off, where 0.25 was allowed and predicting no change gives 0.44. That supports a large change's direction, and not its size. The other quantities are unchecked. No measured shift was compared for Be. No measured shift was compared for In.", "limits": "There is no silicon channel, gate metal or fixed charge, and the layer was put at the interface by hand. The potentials have no explicit long-range electrostatics. PET-MAD's energies favour large dipoles more than r²SCAN's do, so it probably exaggerates differences between layers. The slab's free faces can set its gap. The melt's height is fixed by an assumed volume for each oxide, which the added thickness mostly repeats.", "note": "This is one small glass. Its step scatters from glass to glass by 0.6 to 1.2 V, depending on the layer, so only the mean of many is a prediction. A state's shares are as the DFT code divides it among the atoms, and another division would give other shares.", "zero_of_the_shifts": "The blank only adds HfO₂ to HfO₂, which should shift nothing, yet its vacuum step lies 0.26 ± 0.05 V from that of the stack with no layer, for an unknown cause. So the zero of these shifts is unsure by about that much, and those from the blank were mostly more negative than the measured ones. This layer's mean shift is negative from the blank and positive from the stack with no layer, so the calculation doesn't show which way it moves a threshold.", "threshold_shift_of_all_cells_V": {"mean": -0.078, "standard_error": 0.077, "cells": 125, "mean_from_the_stack_with_no_layer": 0.182}, "left_out_of_the_mean_because": "the gap was under 0.2 eV", "r2SCAN": {"vacuum_step_hafnia_less_silica_eV": -3.541, "slab_gap_eV": 0.041, "highest_filled_state_shares": {"Si": 0.04, "O": 0.95, "Hf": 0.0, "In": 0.0, "Be": 0.0}, "lowest_empty_state_shares": {"Si": 0.02, "O": 0.55, "Hf": 0.04, "In": 0.37, "Be": 0.02}, "threshold_shift_V": 1.608, "largest_force_left_eV_per_angstrom": 0.114, "dopants": {"Be": {"effective_coordination_number": 3.33, "oxygen_bond_angstrom": 1.601, "share_of_its_oxygens_on_Si": 0.73, "share_of_its_oxygens_on_Hf": 0.36}, "In": {"effective_coordination_number": 4.54, "oxygen_bond_angstrom": 2.11, "share_of_its_oxygens_on_Si": 0.47, "share_of_its_oxygens_on_Hf": 0.67}}, "Si_O_Si_bridges": 40, "oxygens_on_one_Si": 16, "O_O_bonds": 0}, "structure_from_the_learned_potentials": {"cell_angstrom": [10.5, 10.5, 28.0], "elements": "Si O O O O Si Si O O O Si O Si O O Si Si O Si Si O O O O O O O Si O O Si O O O O O O O Si O Si Si O O Si O Si O O O O Si O O O O Si O O O Si O O Si O O Si O O Si Si Si O Hf Hf O O O O O O O O Hf O Hf O O O O O Hf O Hf O Hf O O O O O Hf Hf O O Hf Hf O O O O O Hf Hf O O O O Hf Hf O O O O Hf Hf O O O O Hf Hf O O Hf Hf O Hf Hf O O O Hf O O In Be Be O In O Be O O O Be O O O In O In", "tags": "000001011011011100101010101100101100001101100101011011011110000110100100221222121111112221212121122121112212111222111122122112111222222112212211111111111111111111", "positions_angstrom": [[2.89, 8.423, 5.647], [7.888, 6.806, 5.995], [8.286, 2.009, 6.973], [9.665, 8.575, 5.499], [4.387, 8.602, 5.072], [6.028, 9.472, 15.208], [6.776, 9.222, 8.528], [4.188, 3.557, 9.614], [3.143, 1.871, 12.992], [8.072, 8.752, 7.664], [0.281, 9.588, 12.913], [10.224, 3.769, 11.939], [1.938, 3.24, 6.714], [7.283, 10.442, 9.479], [0.922, 6.669, 15.77], [8.998, 5.818, 9.779], [1.843, 8.073, 8.188], [3.144, 2.26, 6.234], [0.001, 8.005, 15.548], [1.388, 6.0, 6.189], [6.069, 2.055, 10.377], [4.971, 0.527, 5.482], [1.137, 8.668, 11.914], [1.742, 9.541, 5.29], [8.242, 4.528, 10.411], [8.966, 5.626, 8.183], [10.493, 5.887, 10.39], [8.718, 3.407, 11.444], [0.643, 9.047, 7.647], [0.4, 2.81, 6.41], [2.386, 1.087, 11.775], [2.182, 4.626, 5.951], [5.982, 6.043, 11.429], [4.975, 10.464, 15.974], [7.006, 9.18, 5.237], [5.868, 2.868, 5.926], [1.496, 6.551, 7.72], [10.315, 5.756, 5.891], [2.606, 8.674, 11.213], [6.116, 8.114, 9.555], [8.16, 8.385, 6.07], [7.319, 1.057, 10.629], [8.679, 1.944, 10.758], [10.125, 0.452, 6.019], [8.85, 5.644, 6.56], [2.148, 1.995, 10.495], [0.329, 9.528, 6.109], [2.304, 8.172, 9.719], [4.987, 1.571, 7.985], [1.084, 0.61, 12.803], [1.092, 5.83, 12.873], [9.874, 1.693, 6.991], [3.1, 10.243, 11.271], [3.735, 7.89, 12.052], [2.157, 7.042, 5.212], [8.253, 7.108, 10.413], [6.72, 7.366, 10.878], [2.103, 4.511, 10.832], [0.713, 8.97, 14.418], [5.635, 9.435, 7.402], [4.702, 1.822, 6.393], [6.578, 3.609, 8.288], [3.113, 8.473, 7.264], [0.739, 5.02, 11.542], [8.784, 2.025, 15.213], [1.97, 3.516, 8.299], [2.582, 3.397, 9.77], [10.328, 1.296, 8.476], [8.047, 4.34, 6.096], [5.448, 2.724, 9.051], [7.188, 3.207, 6.818], [5.518, 9.542, 5.788], [3.498, 2.118, 21.101], [10.498, 0.648, 22.494], [10.425, 9.961, 18.697], [6.994, 2.117, 21.105], [5.243, 4.605, 22.871], [5.249, 7.046, 22.922], [3.368, 7.248, 15.614], [5.25, 9.854, 22.867], [6.452, 8.263, 16.252], [8.731, 5.417, 17.648], [10.451, 0.742, 17.082], [3.559, 10.186, 18.912], [3.325, 8.914, 17.371], [3.488, 4.229, 18.75], [10.495, 4.645, 20.914], [10.492, 7.369, 21.108], [0.003, 9.896, 20.91], [7.242, 10.09, 14.37], [1.751, 9.852, 22.865], [1.838, 7.355, 17.59], [3.495, 4.646, 20.915], [7.387, 1.689, 13.952], [10.496, 2.12, 21.108], [7.094, 4.51, 18.74], [0.292, 8.68, 17.03], [3.496, 7.366, 21.111], [8.744, 4.605, 22.869], [5.293, 3.645, 19.298], [7.0, 7.365, 21.102], [1.634, 1.985, 16.781], [7.686, 6.459, 16.192], [3.626, 2.837, 17.221], [1.75, 1.793, 22.917], [3.499, 0.647, 22.492], [5.478, 1.825, 16.829], [8.742, 7.049, 22.928], [3.424, 6.065, 18.07], [7.233, 0.561, 17.028], [8.756, 3.425, 19.287], [3.502, 9.891, 20.91], [6.996, 5.899, 22.498], [8.744, 3.235, 21.396], [8.8, 0.792, 19.007], [6.915, 5.537, 14.752], [2.197, 0.579, 15.364], [1.701, 3.536, 19.234], [6.995, 0.65, 22.496], [8.746, 8.485, 21.393], [5.367, 8.725, 19.191], [1.744, 4.601, 22.87], [8.75, 9.858, 22.861], [0.791, 6.23, 18.707], [10.389, 4.545, 18.709], [1.746, 8.482, 21.393], [0.074, 3.283, 17.144], [1.683, 8.764, 19.264], [2.004, 2.951, 14.865], [5.244, 1.798, 22.924], [5.245, 3.237, 21.396], [5.249, 8.483, 21.394], [1.74, 7.044, 22.923], [6.997, 9.895, 20.913], [10.491, 5.897, 22.499], [7.135, 10.103, 18.821], [5.805, 2.297, 14.868], [1.747, 3.235, 21.394], [3.493, 5.897, 22.501], [8.712, 8.784, 19.121], [8.744, 1.798, 22.923], [6.997, 4.643, 20.914], [8.834, 1.971, 17.21], [6.986, 3.115, 17.315], [9.234, 9.606, 12.711], [4.897, 7.479, 17.503], [5.064, 8.393, 12.652], [7.658, 9.608, 12.765], [8.979, 7.676, 15.308], [3.157, 9.32, 15.224], [5.215, 0.795, 18.669], [1.961, 1.509, 14.132], [6.591, 8.436, 12.155], [6.269, 6.004, 17.702], [7.59, 3.376, 12.691], [3.211, 3.197, 13.88], [3.985, 4.518, 13.709], [4.938, 8.902, 14.101], [2.049, 0.831, 18.45], [2.51, 5.968, 14.251], [7.113, 0.52, 12.15], [5.982, 4.867, 13.08]]}, "structure_after_r2SCAN": {"cell_angstrom": [10.5, 10.5, 28.0], "elements": "Si O O O O Si Si O O O Si O Si O O Si Si O Si Si O O O O O O O Si O O Si O O O O O O O Si O Si Si O O Si O Si O O O O Si O O O O Si O O O Si O O Si O O Si O O Si Si Si O Hf Hf O O O O O O O O Hf O Hf O O O O O Hf O Hf O Hf O O O O O Hf Hf O O Hf Hf O O O O O Hf Hf O O O O Hf Hf O O O O Hf Hf O O O O Hf Hf O O Hf Hf O Hf Hf O O O Hf O O In Be Be O In O Be O O O Be O O O In O In", "tags": "000001011011011100101010101100101100001101100101011011011110000110100100221222121111112221212121122121112212111222111122122112111222222112212211111111111111111111", "positions_angstrom": [[2.89, 8.423, 5.647], [7.888, 6.806, 5.995], [8.286, 2.009, 6.973], [9.665, 8.575, 5.499], [4.387, 8.602, 5.072], [6.142, 9.431, 15.162], [6.776, 9.222, 8.528], [4.204, 3.588, 9.594], [3.194, 1.798, 12.871], [8.072, 8.752, 7.664], [0.236, 9.603, 12.745], [10.201, 3.715, 11.943], [1.938, 3.24, 6.714], [7.255, 10.44, 9.465], [0.969, 6.712, 15.481], [9.018, 5.77, 9.762], [1.843, 8.073, 8.188], [3.144, 2.26, 6.234], [-0.047, 7.972, 15.322], [1.388, 6.0, 6.189], [6.065, 2.081, 10.368], [4.971, 0.527, 5.482], [1.111, 8.608, 11.828], [1.742, 9.541, 5.29], [8.235, 4.494, 10.394], [8.966, 5.626, 8.183], [10.527, 5.778, 10.32], [8.72, 3.362, 11.404], [0.643, 9.047, 7.647], [0.4, 2.81, 6.41], [2.475, 0.98, 11.661], [2.182, 4.626, 5.951], [5.931, 6.087, 11.434], [4.974, 10.406, 15.775], [7.006, 9.18, 5.237], [5.868, 2.868, 5.926], [1.496, 6.551, 7.72], [10.315, 5.756, 5.891], [2.602, 8.563, 11.218], [6.142, 8.075, 9.52], [8.16, 8.385, 6.07], [7.292, 1.056, 10.593], [8.674, 1.89, 10.761], [10.125, 0.452, 6.019], [8.85, 5.644, 6.56], [2.316, 1.819, 10.33], [0.329, 9.528, 6.109], [2.38, 8.076, 9.715], [4.987, 1.571, 7.985], [1.119, 0.571, 12.637], [1.08, 5.818, 12.768], [9.874, 1.693, 6.991], [3.203, 10.084, 11.317], [3.641, 7.744, 12.214], [2.157, 7.042, 5.212], [8.293, 7.053, 10.431], [6.755, 7.338, 10.83], [2.091, 4.312, 10.881], [0.567, 9.044, 14.27], [5.635, 9.435, 7.402], [4.702, 1.822, 6.393], [6.578, 3.609, 8.288], [3.113, 8.473, 7.264], [0.731, 4.924, 11.497], [8.758, 1.977, 15.068], [1.97, 3.516, 8.299], [2.614, 3.312, 9.73], [10.328, 1.296, 8.476], [8.047, 4.34, 6.096], [5.447, 2.734, 9.031], [7.188, 3.207, 6.818], [5.518, 9.542, 5.788], [3.452, 1.965, 20.86], [10.451, 0.494, 22.253], [10.413, 9.846, 18.461], [6.947, 1.964, 20.864], [5.196, 4.452, 22.63], [5.202, 6.893, 22.681], [3.452, 7.109, 15.462], [5.203, 9.701, 22.626], [6.578, 8.322, 16.333], [8.708, 5.298, 17.468], [10.403, 0.629, 16.857], [3.496, 10.061, 18.686], [3.282, 8.826, 17.14], [3.427, 4.119, 18.529], [10.448, 4.492, 20.673], [10.446, 7.216, 20.868], [-0.044, 9.743, 20.669], [7.319, 10.036, 14.273], [1.704, 9.698, 22.624], [1.821, 7.24, 17.295], [3.448, 4.493, 20.674], [7.341, 1.64, 13.84], [10.449, 1.967, 20.867], [7.05, 4.391, 18.523], [0.19, 8.56, 16.856], [3.449, 7.213, 20.87], [8.697, 4.452, 22.628], [5.237, 3.515, 19.057], [6.954, 7.212, 20.861], [1.583, 1.87, 16.558], [7.692, 6.42, 16.078], [3.554, 2.696, 17.036], [1.703, 1.64, 22.676], [3.452, 0.494, 22.251], [5.42, 1.753, 16.667], [8.695, 6.896, 22.688], [3.4, 5.95, 17.879], [7.181, 0.465, 16.82], [8.714, 3.265, 19.048], [3.455, 9.738, 20.669], [6.95, 5.746, 22.257], [8.698, 3.082, 21.155], [8.736, 0.593, 18.78], [6.811, 5.538, 14.686], [2.223, 0.462, 15.195], [1.658, 3.388, 19.021], [6.948, 0.496, 22.255], [8.699, 8.332, 21.152], [5.286, 8.564, 18.989], [1.697, 4.448, 22.629], [8.703, 9.705, 22.62], [0.816, 6.062, 18.41], [10.354, 4.422, 18.482], [1.699, 8.329, 21.152], [0.033, 3.17, 16.94], [1.654, 8.608, 19.038], [1.968, 2.833, 14.695], [5.197, 1.645, 22.683], [5.198, 3.084, 21.155], [5.202, 8.33, 21.154], [1.693, 6.891, 22.682], [6.95, 9.742, 20.672], [10.444, 5.744, 22.258], [7.082, 9.858, 18.533], [5.751, 2.261, 14.728], [1.7, 3.082, 21.153], [3.446, 5.744, 22.26], [8.669, 8.596, 18.914], [8.697, 1.645, 22.682], [6.95, 4.49, 20.673], [8.792, 1.854, 17.048], [6.945, 3.017, 17.111], [9.203, 9.658, 12.465], [4.848, 7.345, 17.241], [5.145, 8.213, 12.648], [7.647, 9.599, 12.648], [8.949, 7.562, 15.074], [3.241, 9.224, 15.001], [5.162, 0.641, 18.46], [2.006, 1.41, 13.974], [6.618, 8.421, 12.079], [6.27, 5.944, 17.581], [7.581, 3.342, 12.639], [3.165, 3.161, 13.719], [3.979, 4.455, 13.52], [5.128, 8.659, 14.105], [1.95, 0.679, 18.267], [2.733, 6.137, 13.798], [7.018, 0.492, 12.089], [5.987, 4.767, 12.981]]}, "run_times": ["melt and quench of 2 cells with the learned potential PET-MAD, 64 runs (162 atoms): 2,107 to 5,176 s each on 4 vCPUs (AMD EPYC, Intel Xeon).", "r²SCAN relaxation, 128 runs (162 atoms): 114 to 849 s each on 16 vCPUs (AMD EPYC, Intel Xeon).", "HSE06 single point, 4 runs (162 atoms): 663 to 802 s each on 16 vCPUs (Intel Xeon)."]}